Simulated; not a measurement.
{"series": "Ions by the loss of X from Zr(SiH3)X3, in the gas", "what_changes": "the ligand X", "about": "These values are gathered from the members' own records, and the series may have further members that aren't given here. A pair of members is compared in the methods that have both. The methods disagree on it if two put it in opposite orders, each by more than any stated margin, and it's otherwise too close to tell if one is within that margin. Signs are counted likewise. A percentage is null where the mean size is within the margin. Agreement between methods doesn't show that they're right.", "quantities": [{"quantity": "the threshold at 0 K of dissociative attachment, with the electron on what is lost, in eV", "methods_and_checks": ["A threshold is the least energy that an electron has to bring for the parts at rest, with no barrier or resonance calculated, and a negative one means that the step gives out energy. Single points in PySCF, in a triple-zeta basis with diffuse functions (quadruple zeta for CCSD(T)), on ωB97X-D3(BJ) structures, with a shared spin–orbit shift and, unless the value is vertical, zero-point energy. A member may never have been made. Each ion has the lowest form that any start reached. Other isomers weren't searched for, and may lie lower. Thresholds of attachment aren't checked against measurements."], "members": [{"member": "e⁻ + Zr(SiH3)Cl3 → Zr(SiH3)Cl2 + Cl⁻ (X = Cl)", "ωB97M-V": 1.52, "PBE0-D3(BJ)": 1.58, "r²SCAN-D4": 1.61, "B2GP-PLYP-D3(BJ)": 1.68, "CCSD(T)": 1.61}, {"member": "e⁻ + Zr(SiH3)(NMe2)3 → Zr(SiH3)(NMe2)2 + NMe2⁻ (X = NMe2, dimethylamido)", "ωB97M-V": 3.58, "PBE0-D3(BJ)": 3.48, "r²SCAN-D4": 3.38, "B2GP-PLYP-D3(BJ)": 3.7}, {"member": "e⁻ + Zr(SiH3)(OMe)3 → Zr(SiH3)(OMe)2 + OCH3⁻ (X = OMe, methoxo)", "ωB97M-V": 3.64, "PBE0-D3(BJ)": 3.58, "r²SCAN-D4": 3.54, "B2GP-PLYP-D3(BJ)": 3.75}], "agreement": {"margin": 0.05, "all methods": {"on_each_member's_sign": {"agree": 3, "disagree": 0}, "on_each_pair's_order": {"agree": 2, "disagree": 0, "too_close_to_tell": 1}}, "PBE0-D3(BJ) against ωB97M-V": {"on_each_member's_sign": {"agree": 3, "disagree": 0}, "on_each_pair's_order": {"agree": 3, "disagree": 0}, "mean_difference": -0.0333, "mean_absolute_difference_as_percent_of_the_mean_size": 2.5, "mean_absolute_difference_in_changes_between_members_as_percent_of_their_mean_size": 7.5}, "r²SCAN-D4 against ωB97M-V": {"on_each_member's_sign": {"agree": 3, "disagree": 0}, "on_each_pair's_order": {"agree": 3, "disagree": 0}, "mean_difference": -0.07, "mean_absolute_difference_as_percent_of_the_mean_size": 4.5, "mean_absolute_difference_in_changes_between_members_as_percent_of_their_mean_size": 13.7}, "B2GP-PLYP-D3(BJ) against ωB97M-V": {"on_each_member's_sign": {"agree": 3, "disagree": 0}, "on_each_pair's_order": {"agree": 2, "disagree": 0, "too_close_to_tell": 1}, "mean_difference": 0.13, "mean_absolute_difference_as_percent_of_the_mean_size": 4.5, "mean_absolute_difference_in_changes_between_members_as_percent_of_their_mean_size": 2.4}}}, {"quantity": "the threshold at 0 K of dissociative ionisation, in eV", "methods_and_checks": ["A threshold is the least energy that an electron has to bring for the parts at rest, with no barrier or resonance calculated, and a negative one means that the step gives out energy. Single points in PySCF, in a triple-zeta basis with diffuse functions (quadruple zeta for CCSD(T)), on ωB97X-D3(BJ) structures, with a shared spin–orbit shift and, unless the value is vertical, zero-point energy. A member may never have been made. Each ion has the lowest form that any start reached. Other isomers weren't searched for, and may lie lower. The check that follows covers only the members that are marked as within it. On 16 measured thresholds of dissociative ionisation (of halomethanes, three hydrides and three carbonyls), ωB97M-V is off by a mean of 0.25 eV (2.1%), which passes the limit of 3% that was set beforehand, as do its trends."], "members": [{"member": "e⁻ + Zr(SiH3)Cl3 → Zr(SiH3)Cl2⁺ (rearranged) + Cl + 2 e⁻ (X = Cl)", "note": "Zr(SiH3)Cl2⁺ has 1 new Zr–H contact at a bonding distance (2.05 Å). So this value isn't comparable with an intact ion's.", "ωB97M-V": 12.17, "PBE0-D3(BJ)": 12.13, "r²SCAN-D4": 12.2, "B2GP-PLYP-D3(BJ)": 12.19, "CCSD(T)": 12.2}, {"member": "e⁻ + Zr(SiH3)(NMe2)3 → Zr(SiH3)(NMe2)2⁺ + NMe2 + 2 e⁻ (X = NMe2, dimethylamido)", "ωB97M-V": 9.83, "PBE0-D3(BJ)": 9.63, "r²SCAN-D4": 9.56, "B2GP-PLYP-D3(BJ)": 9.85}, {"member": "e⁻ + Zr(SiH3)(OMe)3 → Zr(SiH3)(OMe)2⁺ + OCH3 + 2 e⁻ (X = OMe, methoxo)", "ωB97M-V": 11.23, "PBE0-D3(BJ)": 11.03, "r²SCAN-D4": 10.98, "B2GP-PLYP-D3(BJ)": 11.27}], "agreement": {"margin": 0.05, "all methods": {"on_each_member's_sign": {"agree": 3, "disagree": 0}, "on_each_pair's_order": {"agree": 3, "disagree": 0}}, "PBE0-D3(BJ) against ωB97M-V": {"on_each_member's_sign": {"agree": 3, "disagree": 0}, "on_each_pair's_order": {"agree": 3, "disagree": 0}, "mean_difference": -0.147, "mean_absolute_difference_as_percent_of_the_mean_size": 1.3, "mean_absolute_difference_in_changes_between_members_as_percent_of_their_mean_size": 6.8}, "r²SCAN-D4 against ωB97M-V": {"on_each_member's_sign": {"agree": 3, "disagree": 0}, "on_each_pair's_order": {"agree": 3, "disagree": 0}, "mean_difference": -0.163, "mean_absolute_difference_as_percent_of_the_mean_size": 1.7, "mean_absolute_difference_in_changes_between_members_as_percent_of_their_mean_size": 12.8}, "B2GP-PLYP-D3(BJ) against ωB97M-V": {"on_each_member's_sign": {"agree": 3, "disagree": 0}, "on_each_pair's_order": {"agree": 3, "disagree": 0}, "mean_difference": 0.0267, "mean_absolute_difference_as_percent_of_the_mean_size": 0.2, "mean_absolute_difference_in_changes_between_members_as_percent_of_their_mean_size": 0.9}}}, {"quantity": "the threshold at 0 K of dissociative attachment, with the electron on what remains, in eV", "methods_and_checks": ["A threshold is the least energy that an electron has to bring for the parts at rest, with no barrier or resonance calculated, and a negative one means that the step gives out energy. Single points in PySCF, in a triple-zeta basis with diffuse functions (quadruple zeta for CCSD(T)), on ωB97X-D3(BJ) structures, with a shared spin–orbit shift and, unless the value is vertical, zero-point energy. A member may never have been made. Each ion has the lowest form that any start reached. Other isomers weren't searched for, and may lie lower. Thresholds of attachment aren't checked against measurements."], "members": [{"member": "e⁻ + Zr(SiH3)Cl3 → Zr(SiH3)Cl2⁻ + Cl (X = Cl)", "ωB97M-V": 3.3, "PBE0-D3(BJ)": 3.29, "r²SCAN-D4": 3.36, "B2GP-PLYP-D3(BJ)": 3.5, "CCSD(T)": 3.37}, {"member": "e⁻ + Zr(SiH3)(NMe2)3 → Zr(SiH3)(NMe2)2⁻ + NMe2 (X = NMe2, dimethylamido)", "ωB97M-V": 3.47, "PBE0-D3(BJ)": 3.27, "r²SCAN-D4": 3.15, "B2GP-PLYP-D3(BJ)": 3.7}, {"member": "e⁻ + Zr(SiH3)(OMe)3 → Zr(SiH3)(OMe)2⁻ + OCH3 (X = OMe, methoxo)", "note": "The singlet of Zr(SiH3)(OMe)2⁻ lies too close to its triplet to be sure of its spin.", "ωB97M-V": 4.46, "PBE0-D3(BJ)": 4.24, "r²SCAN-D4": 4.19, "B2GP-PLYP-D3(BJ)": 4.71}], "agreement": {"margin": 0.05, "all methods": {"on_each_member's_sign": {"agree": 3, "disagree": 0}, "on_each_pair's_order": {"agree": 2, "disagree": 1}}, "PBE0-D3(BJ) against ωB97M-V": {"on_each_member's_sign": {"agree": 3, "disagree": 0}, "on_each_pair's_order": {"agree": 2, "disagree": 0, "too_close_to_tell": 1}, "mean_difference": -0.143, "mean_absolute_difference_as_percent_of_the_mean_size": 3.8, "mean_absolute_difference_in_changes_between_members_as_percent_of_their_mean_size": 18.1}, "r²SCAN-D4 against ωB97M-V": {"on_each_member's_sign": {"agree": 3, "disagree": 0}, "on_each_pair's_order": {"agree": 2, "disagree": 1}, "mean_difference": -0.177, "mean_absolute_difference_as_percent_of_the_mean_size": 5.8, "mean_absolute_difference_in_changes_between_members_as_percent_of_their_mean_size": 32.8}, "B2GP-PLYP-D3(BJ) against ωB97M-V": {"on_each_member's_sign": {"agree": 3, "disagree": 0}, "on_each_pair's_order": {"agree": 3, "disagree": 0}, "mean_difference": 0.227, "mean_absolute_difference_as_percent_of_the_mean_size": 6.1, "mean_absolute_difference_in_changes_between_members_as_percent_of_their_mean_size": 4.3}}}]}